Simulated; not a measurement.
{"series": "The residual resistivity of PtSi (MnP type) with defects, about 3 for each 100 of all the crystal's sites", "what_changes": "the defect", "about": "These values are gathered from the members' own records, and the series may have further members that aren't given here. A pair of members is compared in the methods that have both. The methods disagree on it if two put it in opposite orders, each by more than any stated margin, and it's otherwise too close to tell if one is within that margin. Signs are counted likewise. A percentage is null where the mean size is within the margin. Agreement between methods doesn't show that they're right.", "quantities": [{"quantity": "the residual resistivity, in µΩ·cm", "methods_and_checks": [{"for": ["O between the sites"], "about": "The Kubo–Greenwood formula on plane-wave DFT in VASP, with our own extrapolation from an added scattering rate η to none, in three random supercells of about 200 sites, with their atoms at rest after relaxations by a learned potential and then PBEsol. That potential alone chose the place between the sites. The cells' scatter leaves a value unsure by several per cent or more, in all the methods alike, so close members' order is unsure. We didn't calculate whether a crystal would hold so much disorder. We compared about 680 of our results with about 3 defects for each 100 sites, in PBEsol, with the dilute limit by another method and program, which they needn't match exactly. In hosts with ample carriers, about 530 defects with no spin gave a median of 0.99 times that limit, with four fifths between 0.78 and 1.22 times, and all between 0.3 and 2.5. Another 70 weak scatterers, whose limit is under 5 µΩ·cm, gave 0.8 to 2.3 times, and 34 that were run with spin 0.2 to 1.9. In semimetals and other hosts with few carriers, 46 gave 0.1 to 3.3 times. That leaves out the cases that we call unresolved and ten whose guests lay in another place, and no larger amount was compared. The functionals share these errors, so their spread is no bound on them. This method narrowly passed its lab check on crystals. r²SCAN (or PBEsol, for three with moments) was off by a factor of 1.32 on average, where our limit for passing is 1.35, against the measured residual resistivities of 21 crystals with 2 to 26% of vacancies or solutes. It gave 0.6 to 1.3 times the measured value, but 3.5 times for one nitride whose perfect crystal is unstable. It put in the right order all ten pairs that differ only in amount, and whose measured values differ by over 20%. None had interstitials or exchanged atoms, and none was of NiAl, TiN, Ru, Mo, Rh or Ir."}, {"for": ["Pt on sites of Si", "Si on sites of Pt", "vacancies on sites of Pt", "vacancies on sites of Si"], "about": "The Kubo–Greenwood formula on plane-wave DFT in VASP, with our own extrapolation from an added scattering rate η to none, in three random supercells of about 200 sites, with their atoms at rest after relaxations by a learned potential and then PBEsol. The cells' scatter leaves a value unsure by several per cent or more, in all the methods alike, so close members' order is unsure. We didn't calculate whether a crystal would hold so much disorder. We compared about 680 of our results with about 3 defects for each 100 sites, in PBEsol, with the dilute limit by another method and program, which they needn't match exactly. In hosts with ample carriers, about 530 defects with no spin gave a median of 0.99 times that limit, with four fifths between 0.78 and 1.22 times, and all between 0.3 and 2.5. Another 70 weak scatterers, whose limit is under 5 µΩ·cm, gave 0.8 to 2.3 times, and 34 that were run with spin 0.2 to 1.9. In semimetals and other hosts with few carriers, 46 gave 0.1 to 3.3 times. That leaves out the cases that we call unresolved and ten whose guests lay in another place, and no larger amount was compared. The functionals share these errors, so their spread is no bound on them. This method narrowly passed its lab check on crystals. r²SCAN (or PBEsol, for three with moments) was off by a factor of 1.32 on average, where our limit for passing is 1.35, against the measured residual resistivities of 21 crystals with 2 to 26% of vacancies or solutes. It gave 0.6 to 1.3 times the measured value, but 3.5 times for one nitride whose perfect crystal is unstable. It put in the right order all ten pairs that differ only in amount, and whose measured values differ by over 20%. None had interstitials or exchanged atoms, and none was of NiAl, TiN, Ru, Mo, Rh or Ir."}], "members": [{"member": "O between the sites", "note": "Even with no defects, the shaken crystal's atoms ended 0.10 Å (rms) from the sites that another functional gave, so the host is unstable, or its structure depends on the functional. Its own distortion is in these values and in the perfect crystal's. In our other runs, in r²SCAN, this crystal distorted throughout a point defect's cell, so part of the value may come from the host's own distortion.", "r²SCAN": 112.0, "PBEsol": 112.0, "LDA": 112.0}, {"member": "Pt on sites of Si", "note": "Even with no defects, the shaken crystal's atoms ended 0.10 Å (rms) from the sites that another functional gave, so the host is unstable, or its structure depends on the functional. Its own distortion is in these values and in the perfect crystal's. In our other runs, in r²SCAN, this crystal distorted throughout a point defect's cell, so part of the value may come from the host's own distortion.", "r²SCAN": 46.2, "PBEsol": 47.0, "LDA": 47.4}, {"member": "Si on sites of Pt", "note": "Even with no defects, the shaken crystal's atoms ended 0.10 Å (rms) from the sites that another functional gave, so the host is unstable, or its structure depends on the functional. Its own distortion is in these values and in the perfect crystal's. In our other runs, in r²SCAN, this crystal distorted throughout a point defect's cell, so part of the value may come from the host's own distortion. In the relaxation up to 4 of a cell's atoms on sites moved by over 0.6 Å, so many of its defects may have changed their form, and the name says only how they began.", "r²SCAN": 96.9, "PBEsol": 99.0, "LDA": 99.4}, {"member": "vacancies on sites of Pt", "note": "Even with no defects, the shaken crystal's atoms ended 0.10 Å (rms) from the sites that another functional gave, so the host is unstable, or its structure depends on the functional. Its own distortion is in these values and in the perfect crystal's. In our other runs, in r²SCAN, this crystal distorted throughout a point defect's cell, so part of the value may come from the host's own distortion.", "r²SCAN": 86.0, "PBEsol": 86.0, "LDA": 86.6}, {"member": "vacancies on sites of Si", "note": "Even with no defects, the shaken crystal's atoms ended 0.10 Å (rms) from the sites that another functional gave, so the host is unstable, or its structure depends on the functional. Its own distortion is in these values and in the perfect crystal's. In our other runs, in r²SCAN, this crystal distorted throughout a point defect's cell, so part of the value may come from the host's own distortion.", "r²SCAN": 41.2, "PBEsol": 41.5, "LDA": 41.8}], "agreement": {"margin": 2.0, "all methods": {"on_each_member's_sign": {"agree": 5, "disagree": 0}, "on_each_pair's_order": {"agree": 10, "disagree": 0}}, "PBEsol against r²SCAN": {"on_each_member's_sign": {"agree": 5, "disagree": 0}, "on_each_pair's_order": {"agree": 10, "disagree": 0}, "mean_difference": 0.64, "mean_absolute_difference_as_percent_of_the_mean_size": 0.8, "mean_absolute_difference_in_changes_between_members_as_percent_of_their_mean_size": 2.6}, "LDA against r²SCAN": {"on_each_member's_sign": {"agree": 5, "disagree": 0}, "on_each_pair's_order": {"agree": 10, "disagree": 0}, "mean_difference": 0.98, "mean_absolute_difference_as_percent_of_the_mean_size": 1.3, "mean_absolute_difference_in_changes_between_members_as_percent_of_their_mean_size": 2.9}}}]}